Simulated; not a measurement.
{"formula": "Cs3AmF7", "space_group": "Cm", "property": "band gap", "method": {"name": "HSE06, without phonons or spin–orbit coupling", "program": "our DFT code", "known_error": "We have no test on such magnets, and in our tests on four magnetic dioxides of actinides HSE06 missed the measured gap by 0.3 eV on average."}, "notes": ["The least direct gap is taken within one spin.", "With americium this gap may depend on the code: in our one test, of its diiodide, VASP's was 0.4 eV narrower than our DFT code's.", "Spin–orbit coupling, which is left out, splits a partly filled f shell, and may change this gap markedly.", "Coordinates of k are in the reciprocal axes of the conventional cell.", "The remaining notes are on the crystal's structure and ground state.", "Nearly all the compounds of Am from which the hull is built are copies of like elements' compounds, so a missing competing phase is likelier than usual.", "A partly filled 5f shell has several states in r²SCAN, and a calculation can end in one that is up to 0.1 eV per atom above the lowest, with another gap and another ranking of the magnetic orders. In our tests against measurement, r²SCAN bound trivalent americium too weakly, by about 0.8 eV for each Am atom, and tetravalent by 0.4. So it can make americium divalent where it really isn't.", "r²SCAN puts the filled 5f levels of americium too high and the empty ones too low, so the real gap may be much wider than r²SCAN's, as it was by 1.5 to 2 eV in our tests of three dioxides.", "r²SCAN can choose the wrong magnetic order, or give one to a crystal that really has none."], "caution": "The crystal's structure or ground state is in some doubt; see the notes after the results.", "structure": {"cell": {"a": 9.84, "b": 9.039, "c": 7.503, "beta": 129.45}, "sites": [["Cs", "2a", 0, 0, 0], ["Cs", "4b", 0.0147, 0.2656, 0.5677], ["Am", "2a", 0.5518, 0, 0.1145], ["F", "2a", 0.3779, 0, 0.1974], ["F", "2a", 0.705, 0, 1.0011], ["F", "2a", 0.8232, 0, 0.4801], ["F", "4b", 0.1196, 0.2737, 0.2722], ["F", "4b", 0.3845, 0.1597, 0.831]], "relaxed_in": "r²SCAN", "starting_structure": "a guess, made by putting other elements into another crystal's structure, with its cell estimated from like compounds, by learned potentials and a fit to DFT's volumes"}, "values": {"band_gap_eV": 3.53, "gap_type": "indirect, but nearly direct", "valence_top_at": "zone-boundary point k = (1, 0, −0.5)", "conduction_bottom_at": "zone-boundary point k = (0, 0, 0.5)", "least_direct_gap_eV": 3.55, "least_direct_gap_at": "zone-boundary point k = (0, 0, 0.5)", "band_gap_with_spin_orbit_eV": null}, "ground_state": {"method": "r²SCAN", "program": "our DFT code", "energy_above_hull_meV_per_atom": 9, "band_gap_eV": 1.28, "band_gap_with_spin_orbit_eV": 1.07, "magnetic_order": "ferromagnetic", "kind_of_order_is_decided_in_this_method": false}, "notes_on_the_results": {"notes": ["Both edges belong to the majority spin.", "HSE06 with spin–orbit coupling isn't set up here for magnets. The change that the coupling makes in r²SCAN would leave a gap of 3.32 eV, but what it does to this partly filled shell there needn't hold in HSE06.", "The remaining notes are on the crystal's structure and ground state.", "The crystal lies 9 meV per atom above another structure of this formula, one built by analogy with a form of Na₃CeF₇, in space group Cm too but with its atoms arranged differently.", "The ground state's moments on americium are the spins alone, without the orbital moments that spin–orbit coupling brings. The real moments on americium, and their order, may be quite different, or they may vanish.", "The magnetic order is undecided, since the lowest states are too close to rank with confidence."]}, "run_times": {"this_property": ["Our DFT code, HSE06 single point with band energies, 2 runs (11 atoms, 3×3×3 k-mesh, bands at 5 k-points, spin-polarised): 1.9 to 3.5 min each on 16 vCPUs.", "Our DFT code, PBEsol+U single point, 2 runs (11 atoms, 12 k-points, spin-polarised): 21 s each on 4 vCPUs (Intel Xeon).", "Our DFT code, PBEsol+U search for the lowest filling of the orbitals (11 atoms, 12 k-points, spin-polarised, light settings): 45 s on 4 vCPUs (Intel Xeon).", "Together these used 92 vCPU-minutes."]}}